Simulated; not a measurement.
{"formula": "MgTa2Ir3Sb3", "space_group": "Cc", "property": "point defect", "of": {"defect": "Te on Sb's site", "site": ["Sb", "4a", 0.2662, 0.4198, 0.7488]}, "method": {"name": "r²SCAN supercell at one k-point, searched from several starting structures in PBEsol, corrected for its size, and set against HSE06's band edges", "program": "VASP 6.6.1, with our DFT code for the band edges and the permittivity, and pydefect 0.10.1 for the correction"}, "notes": ["Charges from +1 to −1 were calculated, in a supercell of 54 atoms whose images lie 9.8 Å apart. There, at one mean-value k-point, away from Γ, VASP relaxed twelve defect structures with PBEsol, and then, with r²SCAN, the best at each charge that the defect held. A relaxation stops, often at its first step in the second functional, once it is predicted to gain under 4 meV more in the first or 8 meV in the second, and that gain is counted. One that runs out of steps may have up to 50 meV left. The size correction (after Kumagai and Oba) uses a static permittivity of 22 to 23 by axis. Of three sites it is on the one that is lowest at a charge of +1, by 0.01 and 0.06 eV in PBEsol. Its other charges were started only there, and on another site its levels may differ.", "Only the nearest neighbours are listed, so longer bonds may be left out."], "caution": "Some of these results are doubtful; see the notes after them.", "values": {"host_band_gap_eV": 1.52, "stable_charges": [1, 0], "transition_levels": [{"charges": "+1/0", "above_valence_band_eV": 1.51, "below_conduction_band_eV": 0.02, "kind": "shallow donor"}], "formation_energy_with_fermi_level_at_valence_band_top_eV": {"+1": 0.44, "0": 1.95}, "formation_energy_with_fermi_level_in_mid_gap_eV": 1.2, "growth_for_these_energies": {"favours_the_defect": "most", "chemical_potentials_from_elements_at_0_K_eV": {"Te": -0.91, "Sb": -0.4}, "in_equilibrium_with": ["solid TaIr₃ from the Materials Project", "solid Ta₄Ir₅Sb₅ from OQMD", "solid TaIr₂ from our own calculations", "solid MgTe from the Materials Project"]}}, "structure": {"cell": {"a": 7.608, "b": 13.17, "c": 7.614, "beta": 109.51}, "sites": [["Mg", "4a", 0, 0.0856, 0], ["Ta", "4a", 0.0027, 0.2517, 0.5052], ["Ta", "4a", 0.0048, 0.4168, 0.0051], ["Ir", "4a", 0.3644, 0.4065, 0.1145], ["Ir", "4a", 0.3721, 0.2402, 0.6373], ["Ir", "4a", 0.3969, 0.0833, 0.1368], ["Sb", "4a", 0.2417, 0.0774, 0.7565], ["Sb", "4a", 0.2508, 0.2468, 0.2578], ["Sb", "4a", 0.2662, 0.4198, 0.7488]], "relaxed_in": "r²SCAN", "starting_structure": "a calculated one from the Open Quantum Materials Database"}, "ground_state": {"method": "r²SCAN", "program": "our DFT code", "energy_above_hull_meV_per_atom": 0, "magnetic_order": "none"}, "notes_on_the_results": {"notes": ["Aligned by the mean electrostatic potential, HSE06's valence-band top lies 0.27 eV below r²SCAN's, and its conduction-band bottom 0.16 eV above r²SCAN's, whose gap is 1.09 eV with the supercell's settings. These values leave out spin–orbit coupling, which narrows the ground state's gap by 0.10 eV. Unless it is said below, a deep level stays put while those edges move, so its depth changes by that edge's shift.", "The level (+1/0) is shallow: no deeper state of its electron was found by a search that began in PBEsol, and a hydrogen-like model with a calculated band mass of 0.59 free-electron masses binds it by roughly 0.016 eV.", "At a charge of +1, it has 4 Ir at 2.62 to 2.71 Å, 2 Mg at 3.03 to 3.09 Å and 3 Ta at 3.11 to 3.17 Å, where Sb had 4 Ir at 2.64 to 2.72 Å, 2 Mg at 3.00 to 3.05 Å and 3 Ta at 3.09 to 3.14 Å.", "This method can miss carriers that trap themselves on low-spin Co in its oxides, so it may miss one on Ir here, and a shallow level may in truth be deep. At a charge of −1 the extra electrons spread widely from each of the search's usual starting structures that settled in PBEsol, whose conduction band lies too low. So four distorted starting structures were relaxed again at a k-point where that band lies 0.12 eV higher. None gave a settled structure with those electrons localised in the gap. A DX centre isn't ruled out.", "The remaining notes are on the crystal's structure and ground state.", "Without spin–orbit coupling, a narrow gap in r²SCAN of a compound of Sb, Te, Hg or Tl can be too wide as well as too narrow."], "on_the_method": {"known_error": "Twenty donors' levels were 0.15 eV from measured ones on average, but the seven deeper than 0.1 eV were 0.4 off and the worst 1.4; formation energies were 0.5 eV off for Schottky and Frenkel pairs, nearly all in halides, and a like calculation of neutral oxygen vacancies was 0.8 eV off."}}, "run_times": {"this_property": ["Our DFT code, r²SCAN single point (18 atoms, 3×3×3 k-mesh): 22 s on 4 vCPUs (Intel Xeon).", "Our DFT code, HSE06 single point with band energies (18 atoms, 36 k-points, bands at 2 k-points): 4.2 min on 16 vCPUs (Intel Xeon).", "Our DFT code, r²SCAN single point with band energies (18 atoms, 63 k-points, bands at 4 k-points): 38 s on 4 vCPUs (Intel Xeon).", "Our DFT code, r²SCAN DFPT Γ-point phonons, permittivity and Born charges with their ground state (18 atoms, 4×4×4 k-mesh, further k-points of its own for the field's response): 5.5 min on 16 vCPUs (Intel Xeon).", "pydefect, finite-size charge corrections, 11 runs: 2 to 3 s each on 4 vCPUs, summing to 24 s.", "Its runs, timed or not, include those on the perfect crystal, and any on an element, but not those behind its hull of competing phases."]}}